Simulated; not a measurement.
{"formula": "Sr3Zn3Ga", "space_group": "C2/m", "property": "relaxed structure and formation energy", "method": {"name": "r²SCAN", "program": "dft", "known_error": "On alloys and other crystals with few anions or none in our tests, it missed measured formation enthalpies by 0.05 eV per atom and volumes by 1.5% on average. Its competing phases and elements may have used any of our builds. Put on one zero, their energies agreed within 0.13 meV per atom in nine of ten, but about one magnetic run in fifty ended in another state."}, "notes": ["A learned potential took the relaxation's first steps, and DFT finished it. No distortion of lower symmetry was looked for, except any that an order of spins or orbitals brings, so the crystal may be unstable against one.", "The hull is built from a list of measured and predicted phases of these elements, in the same method. Most of those were relaxed by a learned potential and then loosely by DFT, which in a few left the potential's cell as it was.", "The states at the Fermi level are averaged over about 0.1 eV.", "A label such as Sr1 counts that element's sites, in the structure's order.", "The formation energy is relative to fcc Sr (ferromagnetic in r²SCAN, unlike the real metal; the moments lower that metal by about 8 meV per Sr atom), hcp Zn and α-Ga.", "Our list of phases has no other structure of this formula, so none was compared."], "structure": {"cell": {"a": 11.278, "b": 4.666, "c": 15.849, "beta": 110.73}, "sites": [["Sr", "4i", 0.0525, 0, 0.3949], ["Sr", "4i", 0.1034, 0, 0.9211], ["Sr", "4i", 0.2679, 0, 0.236], ["Zn", "4i", 0.365, 0, 0.4569], ["Zn", "4i", 0.4067, 0, 0.9209], ["Zn", "4i", 0.4292, 0, 0.7634], ["Ga", "4i", 0.246, 0, 0.6082]], "relaxed_in": "r²SCAN", "before_relaxation": {"source": "a calculated one from the Alexandria database", "space_group": "C2/m", "cell": {"a": 11.425, "b": 4.682, "c": 15.92, "beta": 110.63}, "sites": [["Sr", "4i", 0.0472, 0, 0.3927], ["Sr", "4i", 0.1039, 0, 0.9211], ["Sr", "4i", 0.2636, 0, 0.2354], ["Zn", "4i", 0.364, 0, 0.458], ["Zn", "4i", 0.4046, 0, 0.9205], ["Zn", "4i", 0.4351, 0, 0.763], ["Ga", "4i", 0.2489, 0, 0.6053]]}}, "values": {"formation_energy_eV_per_atom": -0.29, "energy_above_hull_meV_per_atom": 19, "cohesive_energy_eV_per_atom": 2.1, "band_gap_eV": 0.0, "states_at_fermi_level_per_eV_per_atom": 0.65, "unenhanced_sommerfeld_coefficient_mJ_per_K2_per_mol_of_atoms": 1.53, "density_g_per_cm3": 4.5, "volume_Å3_per_atom": 27.85, "magnetic_order": "none", "dimensions_of_bonding": 3, "is_polar": false, "nearest_neighbours_Å": {"Zn–Ga": 2.59, "Zn–Zn": 2.6, "Sr–Zn": 3.21}, "neighbours": {"Sr1": "7 Zn at 3.21 to 3.51 Å, 4 Ga (2 at 3.27, 1 at 3.31 and 1 at 3.35 Å) and 4 Sr (1 at 3.91, 2 at 4.05 and 1 at 4.07 Å)", "Sr2": "7 Zn at 3.22 to 3.47 Å and 6 Sr (1 at 3.98, 3 at 4.04 and 2 at 4.10 Å)", "Sr3": "6 Zn at 3.23 to 3.47 Å, 2 Ga at 3.44 Å and 6 Sr (3 at 4.04, 2 at 4.05 and 1 at 4.07 Å)", "Zn1": "3 Ga (2 at 2.68 and 1 at 3.13 Å), 1 Zn at 2.86 Å and 6 Sr at 3.21 to 3.51 Å", "Zn2": "2 Zn at 2.60 and 2.64 Å (127° apart) and 7 Sr at 3.22 to 3.47 Å", "Zn3": "1 Ga at 2.59 Å, 1 Zn at 2.60 Å (Ga–Zn–Zn 127°) and 7 Sr at 3.23 to 3.48 Å", "Ga": "4 Zn (1 at 2.59, 2 at 2.68 and 1 at 3.13 Å) and 6 Sr at 3.27 to 3.44 Å"}, "lowest_mixture_of_other_formulas": [{"formula": "SrZn2", "space_group": "Imma", "share_of_atoms": 0.49, "formation_energy_eV_per_atom": -0.246, "structure_is_from": "the Materials Project"}, {"formula": "Sr8Ga7", "space_group": "P2_13", "share_of_atoms": 0.306, "formation_energy_eV_per_atom": -0.481, "structure_is_from": "the Materials Project"}, {"formula": "SrZn", "space_group": "Pnma", "share_of_atoms": 0.204, "formation_energy_eV_per_atom": -0.201, "structure_is_from": "the Materials Project"}], "energy_above_that_mixture_meV_per_atom": 19}, "notes_on_the_results": {"notes": ["No lower state came from starting with parallel spins. The relaxation ended with a net 0.28 μB in its cell of 14 atoms, which counts as only a trace, so the final run had no spin."]}, "run_times": {"relaxation_and_ground_state": ["The learned potential PET-MAD, first guess at the structure, which DFT may not use (14 atoms): 18 s on 4 vCPUs (AMD EPYC).", "r²SCAN single point (14 atoms, 30 k-points, spin-polarised): 43 s on 4 vCPUs (AMD EPYC).", "r²SCAN single point, 4 runs (14 atoms): from 9 s (120 k-points, light settings) to 32 s (120 k-points, spin-polarised, light settings) on 16 vCPUs (AMD EPYC), summing to 88 s.", "r²SCAN relaxation, 2 runs (14 atoms): 31 s (288 k-points, 4 steps) and 91 s (120 k-points, spin-polarised, 6 steps) on 16 vCPUs (AMD EPYC).", "r²SCAN single point with band energies (14 atoms, 144 k-points, bands at 215 k-points): 24 s on 16 vCPUs (AMD EPYC).", "Together these used 66 vCPU-minutes."]}}